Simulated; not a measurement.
{"step": "C2H5* → CH3CH* + H*", "face": "ScSi(010)", "about": "Part of a network of reactions for the thermal atomic layer deposition of ScSi on itself. The slab was cut from the crystal at rev-vdW-DF2's lattice (a = 3.975, b = 9.870, c = 3.658 Å), and is 7.6 Å thick, with its lowest 50% of atoms held and Sc and Si outermost. In rev-vdW-DF2 it had the lowest surface energy of 26 endings of 9 low-index faces that aren't polar, each in its smallest cell, at chemical potentials midway between those of the film's equilibria with its two neighbouring solids. In rev-vdW-DF2's tests of this slab with Cl, CO and an adatom, a finer k-mesh than the energies' moved an energy of adsorption by up to 0.01 eV (0.6%), a wider cell (where the site was the same) by 0.007 eV (0.3%), and more held layers by 0.02 eV (1.1%), where the percentages are of those energies' mean size. Its low work function can bring the program's warning of density in the vacuum, but 7.5 Å more vacuum moved the energies of HN(CH₃)₂, CH₃ and Br by at most 0.001 eV (0.1% of their binding).", "method": "Plane-wave PAW DFT in our DFT code. rev-vdW-DF2 made the structures and vibrations, from starts that learned potentials proposed, and r²SCAN+rVV10, optB88-vdW and RPBE are single points on those structures. optB88-vdW is close kin to rev-vdW-DF2, so their agreement shows little, and RPBE has no dispersion, so it binds large fragments too weakly. A star marks what is adsorbed. Each fragment is alone in its cell on a clean face, where a film that grows is crowded and rough. Energies are electronic, with no zero-point energy unless they say so. The slab is Sc32Si32, with its lowest 32 atoms held, in a cell of 1.16 nm² by 25 Å, with a dipole correction. Its k-mesh is 2×2 shifted for structures and 3×3 for energies, which are extrapolated from a Gaussian smearing of 0.2 eV. Each energy had a search for lower electronic states. rev-vdW-DF2's also tested for a magnet, and the other methods have spin only where it found one. Wavenumbers are with the slab held still, so by the reduced mass the stretch of a bond to one of its atoms is too low, by up to about half where that atom is much the lighter. Reactants and products are each at their lowest found, and apart, from runs that aren't among those timed here. Atoms count as bonded within 1.22 times the sum of their covalent radii plus 0.1 Å, and hollows of different stacking aren't told apart.", "search": "The learned potential PET-MAD began 18 scans and 40 guesses with the bonds half made, and refined the lowest, which it also tried at 24 other places. Another learned potential climbed from 32 copies of the lowest tops. DFT tried 4 of the lowest paths, and a lower one may exist. Moves between sites and conformers are taken to be faster than the step. One calculator jumped between all these structures, which is the likely cause of any warning on its trajectory's energy.", "known_errors": ["Against 15 barriers of small molecules on Ru, Rh, Ir and NiAl, derived from measurements (three are those of functionals that match molecular beams, one of them RPBE), the mean absolute error was 0.41 eV (46% of the mean size) in rev-vdW-DF2, 0.50 (55%) in r²SCAN+rVV10, 0.35 (39%) in optB88-vdW and 0.16 (18%) in RPBE. On average rev-vdW-DF2 put the 7 from the gas 0.56 eV (77%) too low, the 5 splittings on the surface 0.29 eV (31%) too low and the 3 recombinations 0.28 eV (22%) too high. In rev-vdW-DF2, 29 differences between them of over 0.2 eV (0.87 on average) were 58% off, and 86% had the right sign. So rev-vdW-DF2 missed our pass mark (0.2 eV and 25%, with differences under 50% off and 85% right in sign). RPBE met it. Trends between faces are barely tested. No measured case had a halogen, a precursor or a large ligand, or was on Mo or a silicide.", "A random 162 steps were searched again on PET-MAD alone, about three times as hard and from another seed. In rev-vdW-DF2 its top was over 0.1 eV lower (about 14% of a typical barrier) in 24, and that much higher in 11. Only 10 of the lower ones were converged saddles that lead to the products, and those were at most 0.5 eV lower.", "As a test of the program alone, VASP made r²SCAN+rVV10 single points on the same structures for 1099 steps of smaller fragments without spin. Its barriers differed from our DFT code's by a mean 0.004 eV (0.6% of their mean size), and by at most 0.03."], "outcome": "The top is a saddle that was converged on DFT's forces, with a negative curvature along its mode. DFT relaxations from its two sides gave the structures before and after it. Those could stop at 0.05 eV/Å, so either may be a shelf and no true minimum.", "top_above_the_reactants_eV": {"rev-vdW-DF2": 1.65, "r²SCAN+rVV10": 1.79, "optB88-vdW": 1.67, "RPBE": 1.74, "range": "0.14 eV, 8% of their mean size (0.14 eV without RPBE)"}, "reaction_energy_eV": {"rev-vdW-DF2": 0.9, "r²SCAN+rVV10": 0.98, "optB88-vdW": 0.88, "RPBE": 0.93, "range": "0.10 eV, 11% of their mean size (0.10 eV without RPBE)", "signs": "agree"}, "rates": {"about": "By transition-state theory, at kT/h over the highest in free energy of the top and the two sides, with no tunnelling, diffusion or count of equivalent paths. Where two fragments meet, a constant is per site, and is to be multiplied by both coverages. The adsorbate's atoms vibrate harmonically on a rigid slab, with imaginary modes and those under 50 cm⁻¹ raised to that, which understates the entropy of what is loosely bound.", "°C": [200, 300, 400], "forward": {"rev-vdW-DF2_zero_point_change_to_the_top_eV": -0.23, "rev-vdW-DF2_prefactor_over_the_top_at_300_°C_per_s": "7.7e+12", "log10_rate_constant_per_s": {"rev-vdW-DF2": [-2.3, 0.4, 2.4], "r²SCAN+rVV10": [-3.8, -0.8, 1.3], "optB88-vdW": [-2.5, 0.2, 2.2], "RPBE": [-3.3, -0.4, 1.6], "range": [1.5, 1.2, 1.1], "range_without_RPBE": [1.5, 1.2, 1.1]}}, "backward": {"rev-vdW-DF2_zero_point_change_to_the_top_eV": -0.05, "rev-vdW-DF2_prefactor_over_the_top_at_300_°C_per_s": "2.4e+12", "log10_rate_constant_per_s": {"rev-vdW-DF2": [4.9, 6.2, 7.2], "r²SCAN+rVV10": [4.1, 5.6, 6.6], "optB88-vdW": [4.5, 5.9, 6.9], "RPBE": [4.2, 5.6, 6.6], "range": [0.8, 0.6, 0.6], "range_without_RPBE": [0.8, 0.6, 0.6]}}}, "in_rev-vdW-DF2": {"apart": {"C2H5*": "C to 2 Sc; C to 1 Sc", "CH3CH*": "C to 2 Sc and 1 Si", "H*": "H to 2 Sc"}, "along_the_path": {"before": {"eV_against_the_top_on_the_structures_mesh": -1.63, "parting_C1–H2_Å": 1.11, "bonded": "C to 2 Sc; C to 1 Sc"}, "top": {"eV_against_the_top_on_the_structures_mesh": 0.0, "parting_C1–H2_Å": 1.85, "bonded": "C to 2 Sc; H to 1 Sc (×2); C to 1 Sc"}, "after": {"eV_against_the_top_on_the_structures_mesh": -0.3, "parting_C1–H2_Å": 2.95, "bonded": "C to 2 Sc; H to 2 Sc; C to 1 Sc; H to 1 Sc"}}, "at_the_top": {"bonds_to_the_slab_Å": {"C1–Sc(s)": [2.14, 2.4], "H2–Sc(s)": [2.0], "C4–Sc(s)": [2.68], "H7–Sc(s)": [2.24]}, "own_bonds_Å": {"C1–H3": 1.12, "C1–C4": 1.49, "C4–H5": 1.1, "C4–H6": 1.11, "C4–H7": 1.15}, "bader_charge_e": -1.21, "bader_charges_e": {"C1": -0.66, "H2": -0.36, "H3": -0.05, "C4": -0.03, "H5": 0.01, "H6": -0.03, "H7": -0.1}, "work_function_eV": {"clean": 2.93, "with_it": 3.06}, "d_band_centre_of_the_bonded_atoms_when_clean_eV": 1.38, "largest_move_of_a_slab_atom_Å": 0.3, "wavenumbers_cm-1": "884i 102 161 219 309 312 337 531 570 881 1003 1049 1137 1154 1345 1361 1462 2472 2767 2771 2961", "structure_Å": "C1 0.00 0.00 1.76; H2 -1.68 0.33 1.07; H3 0.27 -0.91 2.36; C4 0.19 1.26 2.55; H5 0.32 1.11 3.63; H6 -0.65 1.98 2.39; H7 1.10 1.88 2.26; Sc(s) 1.47 1.08 0.20; Sc(s) -0.79 -1.23 0.20"}}, "run_times": ["a search for a fragment's poses with the learned potential PET-MAD (71 atoms): 130 s on 16 vCPUs (Intel Xeon).", "a search for a step's saddles with the learned potential PET-MAD (71 atoms): 756 s on 16 vCPUs (Intel Xeon).", "rev-vdW-DF2 search for a saddle and its ends in our DFT code, with the learned potential PET-MAD choosing the steps, 2 runs (71 atoms): 838 to 873 s each on 16 vCPUs (AMD EPYC, Intel Xeon).", "rev-vdW-DF2 relaxation of a slab in our DFT code (64 atoms): 66 s on 16 vCPUs (Intel Xeon).", "rev-vdW-DF2 single point on a slab in our DFT code, with a search for lower electronic states, 3 runs (64 to 71 atoms): 26 to 288 s each on 16 vCPUs (AMD EPYC, Intel Xeon).", "r²SCAN+rVV10 single point on a slab in our DFT code, with a search for lower electronic states, 2 runs (64 to 71 atoms): 99 to 244 s each on 16 vCPUs (AMD EPYC, Intel Xeon).", "optB88-vdW single point on a slab in our DFT code, with a search for lower electronic states, 2 runs (64 to 71 atoms): 34 to 89 s each on 16 vCPUs (AMD EPYC, Intel Xeon).", "RPBE single point on a slab in our DFT code, with a search for lower electronic states, 2 runs (64 to 71 atoms): 48 to 62 s each on 16 vCPUs (Intel Xeon).", "searches for saddles and their ends with a learned potential, and not DFT (71 atoms): 25 s on one shared H100.", "rev-vdW-DF2 force constants of an adsorbate by finite differences in our DFT code, 2 runs (71 atoms): 253 to 416 s each on 16 vCPUs (Intel Xeon)."]}